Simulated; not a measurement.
{"series": "Hyperfine couplings: single H atoms in oxygen vacancies in amorphous In–Ga–Zn oxide (In:Ga:Zn = 1:4:1)", "what_changes": "the site", "about": "These values are gathered from the members' own records, and the series may have further members that aren't given here. A pair of members is compared in the methods that have both. The methods disagree on it if two put it in opposite orders, each by more than any stated margin, and it's otherwise too close to tell if one is within that margin. Signs are counted likewise. A percentage is null where the mean size is within the margin. Agreement between methods doesn't show that they're right.", "quantities": [{"quantity": "the standard deviation of the whole ESR pattern at charge 0 (with one electron trapped on metals), in mT", "methods_and_checks": ["Plane-wave PAW DFT in VASP 6.6.1, with the potentials In_d, Ga_d_GW, Zn, O and H, at 450 eV, in a periodic amorphous cell of about 72 metal atoms, made self-consistent at the one k-point (¼, ¼, ¼). Each run begins with a rough one in PBEsol, which in a charged cell gives a BRMIX warning, as it starts from neutral atoms. Every run is a single point at a structure that r²SCAN relaxed in our DFT code, in a cell that a learned potential had quenched. A defect's structure is a minimum from a search about one site. It needn't be the lowest there, nor its charge the stable one. The cell has one defect for about 100 O, and a uniform background cancels any charge. Its O are matched to the perfect film's by the least movement, which also names any vacant site, and a distance from the defect is from the nearest of that site and its H. r²SCAN and LAK are meta-GGAs, and HSE06 is a screened hybrid. A hyperfine coupling, as ESR or ENDOR sees it, is between the cell's one unpaired electron and a nucleus, with the atoms at rest, scalar relativity and no spin–orbit coupling. It has an isotropic (Fermi contact) part and a dipolar one, and its principal values include both. The core's polarisation is included for O, and left out for the metals. The nuclear g-factors are 5.586 for ¹H, −0.758 for ¹⁷O, 1.231 for ¹¹⁵In, 1.344 for ⁶⁹Ga and 0.350 for ⁶⁷Zn, from PySCF's table. An atom's spin is that within its own sphere, so the atoms' spins add up to less than one, and H's small sphere holds only about 37% of a neutral H atom's. The spread is the share of the atoms over which the spin lies, by the participation ratio of their spins' sizes. The pattern's standard deviation is that in field of all the ESR lines together, resolved splittings included, from the couplings of all the cell's In, Ga and H, taken as those isotopes, over all directions, at a g of 2 and in a much greater field. It isn't one line's width, and where one nucleus gives most of it, ESR may see separate lines. In, Ga and Zn count as bonded to O within 2.65, 2.35 and 2.5 Å, and to H within 2.45, 2.2 and 2.25, and H to O within 1.3. Such a form is almost never the stable one, and many sites have none. Of about 2,100, 99% lay over the mean of the two neighbouring charges in HSE06, and a neutral H atom by 1.7 to 3.2 eV. In eight small radicals in r²SCAN, each element's largest principal values were on average within 3% of those of PySCF with all electrons. In another, whose spin lies in a p orbital of O, r²SCAN's isotropic part there was 50% too large, and HSE06's 4%. At a Zn with spin in its d shell, the core's term that is left out can exceed the isotropic coupling. In six defects' cells in r²SCAN, four k-points moved the largest isotropic coupling by at most 3%, though in three the gap closed, so a larger cell, which wasn't tried, might not hold the electron so. LAK's and HSE06's values are at r²SCAN's structure, and would differ at their own. No second code has repeated a film. Against the largest principal values at ten nuclei, of interstitial Zn in ZnSe, H in CaF₂, muonium in MgO and the radicals ZnH, GaO and InO, HSE06's median miss was 5%, with eight within 30%, which passes our bars of 15% and three quarters. r²SCAN's was 5%, and LAK's 6%. But the only Ga and In among them, in GaO and InO, were 46 and 68% too small in HSE06, 30 and 44% in r²SCAN, and 10 and 12% in LAK. We found no measured coupling of a vacancy, or in a film."], "members": [{"member": "cell 1, site 158", "note": "Its form is shallow in r²SCAN, and may ionise in a larger cell."}, {"member": "cell 1, site 78", "note": "Its form is shallow in r²SCAN, and may ionise in a larger cell.", "r²SCAN": 128.2, "LAK": 131.7, "HSE06": 130.4}, {"member": "cell 2, site 112", "note": "Its form relaxes to another structure in HSE06.", "r²SCAN": 515.1, "LAK": 522.8, "HSE06": 540.8}, {"member": "cell 2, site 164", "note": "Its form is a separate and much higher structure.", "r²SCAN": 49.1, "LAK": 49.9, "HSE06": 51.6}, {"member": "cell 3, site 107", "r²SCAN": 117.5, "LAK": 110.0, "HSE06": 121.7}, {"member": "cell 3, site 129", "r²SCAN": 97.6, "LAK": 99.7, "HSE06": 99.1}, {"member": "cell 3, site 134", "note": "Its form is a separate and much higher structure.", "r²SCAN": 93.0, "LAK": 97.0, "HSE06": 96.4}, {"member": "cell 4, site 108", "note": "Its form is shallow in r²SCAN, and may ionise in a larger cell.", "r²SCAN": 153.6, "LAK": 161.3, "HSE06": 158.8}, {"member": "cell 4, site 112", "note": "Its form is shallow in r²SCAN, and may ionise in a larger cell.", "r²SCAN": 108.9, "LAK": 111.0, "HSE06": 112.0}, {"member": "cell 4, site 149", "note": "Its form is shallow in r²SCAN, and may ionise in a larger cell.", "r²SCAN": 104.0, "LAK": 107.1, "HSE06": 106.5}, {"member": "cell 5, site 133", "note": "Its form is shallow in r²SCAN, and may ionise in a larger cell. Its form lies over another that a wider search found at its site.", "r²SCAN": 642.4, "LAK": 676.5, "HSE06": 691.9}, {"member": "cell 5, site 136", "note": "Its form is shallow in r²SCAN, and may ionise in a larger cell.", "r²SCAN": 125.4, "LAK": 133.0, "HSE06": 135.0}, {"member": "cell 6, site 131", "r²SCAN": 172.3, "LAK": 179.4, "HSE06": 176.9}, {"member": "cell 6, site 136", "note": "Its form is shallow in r²SCAN, and may ionise in a larger cell.", "r²SCAN": 183.3, "LAK": 171.1, "HSE06": 198.6}, {"member": "cell 6, site 145"}, {"member": "cell 7, site 161", "note": "Its form lies over another that a wider search found at its site.", "r²SCAN": 70.2, "LAK": 71.8, "HSE06": 72.7}, {"member": "cell 7, site 170", "note": "Its form is shallow in r²SCAN, and may ionise in a larger cell.", "r²SCAN": 121.0, "LAK": 128.0, "HSE06": 124.3}, {"member": "cell 7, site 89", "note": "Its form lies over another that a wider search found at its site."}, {"member": "cell 7, site 89, from a later search", "note": "Its form is shallow in r²SCAN, and may ionise in a larger cell. Its form lies over another that a wider search found at its site.", "r²SCAN": 70.8, "LAK": 71.4, "HSE06": 71.2}, {"member": "cell 8, site 73", "r²SCAN": 122.8, "LAK": 126.2, "HSE06": 122.8}, {"member": "cell 8, site 91", "note": "Its form is shallow in r²SCAN, and may ionise in a larger cell. Its form lies over another that a wider search found at its site.", "r²SCAN": 582.9, "LAK": 628.3, "HSE06": 668.0}]}, {"quantity": "¹H's isotropic coupling at an H that isn't a hydroxyl's at charge 0 (with one electron trapped on metals), in MHz", "methods_and_checks": ["Plane-wave PAW DFT in VASP 6.6.1, with the potentials In_d, Ga_d_GW, Zn, O and H, at 450 eV, in a periodic amorphous cell of about 72 metal atoms, made self-consistent at the one k-point (¼, ¼, ¼). Each run begins with a rough one in PBEsol, which in a charged cell gives a BRMIX warning, as it starts from neutral atoms. Every run is a single point at a structure that r²SCAN relaxed in our DFT code, in a cell that a learned potential had quenched. A defect's structure is a minimum from a search about one site. It needn't be the lowest there, nor its charge the stable one. The cell has one defect for about 100 O, and a uniform background cancels any charge. Its O are matched to the perfect film's by the least movement, which also names any vacant site, and a distance from the defect is from the nearest of that site and its H. r²SCAN and LAK are meta-GGAs, and HSE06 is a screened hybrid. A hyperfine coupling, as ESR or ENDOR sees it, is between the cell's one unpaired electron and a nucleus, with the atoms at rest, scalar relativity and no spin–orbit coupling. It has an isotropic (Fermi contact) part and a dipolar one, and its principal values include both. The core's polarisation is included for O, and left out for the metals. The nuclear g-factors are 5.586 for ¹H, −0.758 for ¹⁷O, 1.231 for ¹¹⁵In, 1.344 for ⁶⁹Ga and 0.350 for ⁶⁷Zn, from PySCF's table. An atom's spin is that within its own sphere, so the atoms' spins add up to less than one, and H's small sphere holds only about 37% of a neutral H atom's. The spread is the share of the atoms over which the spin lies, by the participation ratio of their spins' sizes. The pattern's standard deviation is that in field of all the ESR lines together, resolved splittings included, from the couplings of all the cell's In, Ga and H, taken as those isotopes, over all directions, at a g of 2 and in a much greater field. It isn't one line's width, and where one nucleus gives most of it, ESR may see separate lines. In, Ga and Zn count as bonded to O within 2.65, 2.35 and 2.5 Å, and to H within 2.45, 2.2 and 2.25, and H to O within 1.3. Such a form is almost never the stable one, and many sites have none. Of about 2,100, 99% lay over the mean of the two neighbouring charges in HSE06, and a neutral H atom by 1.7 to 3.2 eV. In eight small radicals in r²SCAN, each element's largest principal values were on average within 3% of those of PySCF with all electrons. In another, whose spin lies in a p orbital of O, r²SCAN's isotropic part there was 50% too large, and HSE06's 4%. At a Zn with spin in its d shell, the core's term that is left out can exceed the isotropic coupling. In six defects' cells in r²SCAN, four k-points moved the largest isotropic coupling by at most 3%, though in three the gap closed, so a larger cell, which wasn't tried, might not hold the electron so. LAK's and HSE06's values are at r²SCAN's structure, and would differ at their own. No second code has repeated a film. Against the largest principal values at ten nuclei, of interstitial Zn in ZnSe, H in CaF₂, muonium in MgO and the radicals ZnH, GaO and InO, HSE06's median miss was 5%, with eight within 30%, which passes our bars of 15% and three quarters. r²SCAN's was 5%, and LAK's 6%. But the only Ga and In among them, in GaO and InO, were 46 and 68% too small in HSE06, 30 and 44% in r²SCAN, and 10 and 12% in LAK. We found no measured coupling of a vacancy, or in a film."], "members": [{"note": "Its form is shallow in r²SCAN, and may ionise in a larger cell.", "HSE06": 7.0}, {"note": "Its form is shallow in r²SCAN, and may ionise in a larger cell.", "r²SCAN": 109.0, "LAK": 106.0, "HSE06": 98.0}, {"note": "Its form relaxes to another structure in HSE06.", "r²SCAN": 11.0}, {"note": "Its form is a separate and much higher structure.", "r²SCAN": 13.0, "LAK": 11.0, "HSE06": 9.0}, {"r²SCAN": 3.0, "LAK": 3.0, "HSE06": 2.0}, {"r²SCAN": 1.0, "LAK": 1.0, "HSE06": 1.0}, {"note": "Its form is a separate and much higher structure.", "r²SCAN": 14.0, "LAK": 13.0}, {"note": "Its form is shallow in r²SCAN, and may ionise in a larger cell.", "r²SCAN": 111.0, "LAK": 113.0, "HSE06": 99.0}, {"note": "Its form is shallow in r²SCAN, and may ionise in a larger cell.", "r²SCAN": 93.0, "LAK": 75.0, "HSE06": 85.0}, {"note": "Its form is shallow in r²SCAN, and may ionise in a larger cell.", "LAK": 9.0, "HSE06": 8.0}, {"note": "Its form is shallow in r²SCAN, and may ionise in a larger cell. Its form lies over another that a wider search found at its site.", "LAK": 8.0, "HSE06": 8.0}, {"note": "Its form is shallow in r²SCAN, and may ionise in a larger cell.", "r²SCAN": 5.0, "LAK": 4.0, "HSE06": 3.0}, {"r²SCAN": 6.0, "LAK": 5.0, "HSE06": 5.0}, {"note": "Its form is shallow in r²SCAN, and may ionise in a larger cell.", "r²SCAN": 299.0, "LAK": 280.0, "HSE06": 282.0}, {"note": "Its form lies over another that a wider search found at its site.", "r²SCAN": 3.0, "LAK": 2.0, "HSE06": 2.0}, {"note": "Its form is shallow in r²SCAN, and may ionise in a larger cell.", "r²SCAN": -20.0, "LAK": -43.0, "HSE06": -23.0}, {"note": "Its form lies over another that a wider search found at its site.", "r²SCAN": 9.0, "LAK": 7.0, "HSE06": 6.0}, {"note": "Its form is shallow in r²SCAN, and may ionise in a larger cell. Its form lies over another that a wider search found at its site.", "r²SCAN": 138.0, "LAK": 123.0, "HSE06": 124.0}, {"r²SCAN": 131.0, "LAK": 126.0, "HSE06": 114.0}, {"note": "Its form is shallow in r²SCAN, and may ionise in a larger cell. Its form lies over another that a wider search found at its site.", "r²SCAN": 52.0, "LAK": 41.0, "HSE06": 48.0}]}, {"quantity": "¹¹⁵In's isotropic coupling at the metal with the most spin at charge 0 (with one electron trapped on metals), in MHz", "methods_and_checks": ["Plane-wave PAW DFT in VASP 6.6.1, with the potentials In_d, Ga_d_GW, Zn, O and H, at 450 eV, in a periodic amorphous cell of about 72 metal atoms, made self-consistent at the one k-point (¼, ¼, ¼). Each run begins with a rough one in PBEsol, which in a charged cell gives a BRMIX warning, as it starts from neutral atoms. Every run is a single point at a structure that r²SCAN relaxed in our DFT code, in a cell that a learned potential had quenched. A defect's structure is a minimum from a search about one site. It needn't be the lowest there, nor its charge the stable one. The cell has one defect for about 100 O, and a uniform background cancels any charge. Its O are matched to the perfect film's by the least movement, which also names any vacant site, and a distance from the defect is from the nearest of that site and its H. r²SCAN and LAK are meta-GGAs, and HSE06 is a screened hybrid. A hyperfine coupling, as ESR or ENDOR sees it, is between the cell's one unpaired electron and a nucleus, with the atoms at rest, scalar relativity and no spin–orbit coupling. It has an isotropic (Fermi contact) part and a dipolar one, and its principal values include both. The core's polarisation is included for O, and left out for the metals. The nuclear g-factors are 5.586 for ¹H, −0.758 for ¹⁷O, 1.231 for ¹¹⁵In, 1.344 for ⁶⁹Ga and 0.350 for ⁶⁷Zn, from PySCF's table. An atom's spin is that within its own sphere, so the atoms' spins add up to less than one, and H's small sphere holds only about 37% of a neutral H atom's. The spread is the share of the atoms over which the spin lies, by the participation ratio of their spins' sizes. The pattern's standard deviation is that in field of all the ESR lines together, resolved splittings included, from the couplings of all the cell's In, Ga and H, taken as those isotopes, over all directions, at a g of 2 and in a much greater field. It isn't one line's width, and where one nucleus gives most of it, ESR may see separate lines. In, Ga and Zn count as bonded to O within 2.65, 2.35 and 2.5 Å, and to H within 2.45, 2.2 and 2.25, and H to O within 1.3. Such a form is almost never the stable one, and many sites have none. Of about 2,100, 99% lay over the mean of the two neighbouring charges in HSE06, and a neutral H atom by 1.7 to 3.2 eV. In eight small radicals in r²SCAN, each element's largest principal values were on average within 3% of those of PySCF with all electrons. In another, whose spin lies in a p orbital of O, r²SCAN's isotropic part there was 50% too large, and HSE06's 4%. At a Zn with spin in its d shell, the core's term that is left out can exceed the isotropic coupling. In six defects' cells in r²SCAN, four k-points moved the largest isotropic coupling by at most 3%, though in three the gap closed, so a larger cell, which wasn't tried, might not hold the electron so. LAK's and HSE06's values are at r²SCAN's structure, and would differ at their own. No second code has repeated a film. Against the largest principal values at ten nuclei, of interstitial Zn in ZnSe, H in CaF₂, muonium in MgO and the radicals ZnH, GaO and InO, HSE06's median miss was 5%, with eight within 30%, which passes our bars of 15% and three quarters. r²SCAN's was 5%, and LAK's 6%. But the only Ga and In among them, in GaO and InO, were 46 and 68% too small in HSE06, 30 and 44% in r²SCAN, and 10 and 12% in LAK. We found no measured coupling of a vacancy, or in a film."], "members": [{"note": "Its form is shallow in r²SCAN, and may ionise in a larger cell."}, {"member": "cell 2, site 112, In 7 (3 O)", "note": "Its form relaxes to another structure in HSE06.", "r²SCAN": 5017.0, "LAK": 5092.0, "HSE06": 5268.0}, {"member": "cell 5, site 133, In 9 (4 O)", "note": "Its form is shallow in r²SCAN, and may ionise in a larger cell. Its form lies over another that a wider search found at its site.", "r²SCAN": 6254.0, "LAK": 6588.0, "HSE06": 6739.0}, {"member": "cell 8, site 91, In 0 (5 O and 1 H)", "note": "Its form is shallow in r²SCAN, and may ionise in a larger cell. Its form lies over another that a wider search found at its site.", "r²SCAN": 5587.0, "LAK": 6061.0, "HSE06": 6445.0}]}, {"quantity": "⁶⁹Ga's isotropic coupling at the metal with the most spin at charge 0 (with one electron trapped on metals), in MHz", "methods_and_checks": ["Plane-wave PAW DFT in VASP 6.6.1, with the potentials In_d, Ga_d_GW, Zn, O and H, at 450 eV, in a periodic amorphous cell of about 72 metal atoms, made self-consistent at the one k-point (¼, ¼, ¼). Each run begins with a rough one in PBEsol, which in a charged cell gives a BRMIX warning, as it starts from neutral atoms. Every run is a single point at a structure that r²SCAN relaxed in our DFT code, in a cell that a learned potential had quenched. A defect's structure is a minimum from a search about one site. It needn't be the lowest there, nor its charge the stable one. The cell has one defect for about 100 O, and a uniform background cancels any charge. Its O are matched to the perfect film's by the least movement, which also names any vacant site, and a distance from the defect is from the nearest of that site and its H. r²SCAN and LAK are meta-GGAs, and HSE06 is a screened hybrid. A hyperfine coupling, as ESR or ENDOR sees it, is between the cell's one unpaired electron and a nucleus, with the atoms at rest, scalar relativity and no spin–orbit coupling. It has an isotropic (Fermi contact) part and a dipolar one, and its principal values include both. The core's polarisation is included for O, and left out for the metals. The nuclear g-factors are 5.586 for ¹H, −0.758 for ¹⁷O, 1.231 for ¹¹⁵In, 1.344 for ⁶⁹Ga and 0.350 for ⁶⁷Zn, from PySCF's table. An atom's spin is that within its own sphere, so the atoms' spins add up to less than one, and H's small sphere holds only about 37% of a neutral H atom's. The spread is the share of the atoms over which the spin lies, by the participation ratio of their spins' sizes. The pattern's standard deviation is that in field of all the ESR lines together, resolved splittings included, from the couplings of all the cell's In, Ga and H, taken as those isotopes, over all directions, at a g of 2 and in a much greater field. It isn't one line's width, and where one nucleus gives most of it, ESR may see separate lines. In, Ga and Zn count as bonded to O within 2.65, 2.35 and 2.5 Å, and to H within 2.45, 2.2 and 2.25, and H to O within 1.3. Such a form is almost never the stable one, and many sites have none. Of about 2,100, 99% lay over the mean of the two neighbouring charges in HSE06, and a neutral H atom by 1.7 to 3.2 eV. In eight small radicals in r²SCAN, each element's largest principal values were on average within 3% of those of PySCF with all electrons. In another, whose spin lies in a p orbital of O, r²SCAN's isotropic part there was 50% too large, and HSE06's 4%. At a Zn with spin in its d shell, the core's term that is left out can exceed the isotropic coupling. In six defects' cells in r²SCAN, four k-points moved the largest isotropic coupling by at most 3%, though in three the gap closed, so a larger cell, which wasn't tried, might not hold the electron so. LAK's and HSE06's values are at r²SCAN's structure, and would differ at their own. No second code has repeated a film. Against the largest principal values at ten nuclei, of interstitial Zn in ZnSe, H in CaF₂, muonium in MgO and the radicals ZnH, GaO and InO, HSE06's median miss was 5%, with eight within 30%, which passes our bars of 15% and three quarters. r²SCAN's was 5%, and LAK's 6%. But the only Ga and In among them, in GaO and InO, were 46 and 68% too small in HSE06, 30 and 44% in r²SCAN, and 10 and 12% in LAK. We found no measured coupling of a vacancy, or in a film."], "members": [{"member": "cell 1, site 78, Ga 17 (3 O)", "note": "Its form is shallow in r²SCAN, and may ionise in a larger cell.", "r²SCAN": 2972.0, "LAK": 3144.0, "HSE06": 3087.0}, {"member": "cell 2, site 164, Ga 13 (3 O)", "note": "Its form is a separate and much higher structure.", "r²SCAN": 1214.0, "LAK": 1237.0, "HSE06": 1280.0}, {"member": "cell 3, site 107, Ga 45 (3 O)", "r²SCAN": 1802.0, "LAK": 1846.0, "HSE06": 1777.0}, {"member": "cell 3, site 129, Ga 43 (3 O)", "r²SCAN": 2385.0, "LAK": 2452.0, "HSE06": 2433.0}, {"member": "cell 3, site 134, Ga 17 (3 O)", "note": "Its form is a separate and much higher structure.", "r²SCAN": 2318.0, "LAK": 2422.0, "HSE06": 2408.0}, {"member": "cell 4, site 108, Ga 21 (4 O)", "note": "Its form is shallow in r²SCAN, and may ionise in a larger cell.", "r²SCAN": 3810.0, "LAK": 4015.0, "HSE06": 3952.0}, {"member": "cell 4, site 112, Ga 53 (3 O and 1 H)", "note": "Its form is shallow in r²SCAN, and may ionise in a larger cell.", "r²SCAN": 2498.0, "LAK": 2607.0, "HSE06": 2620.0}, {"member": "cell 4, site 149, Ga 41 (4 O)", "note": "Its form is shallow in r²SCAN, and may ionise in a larger cell.", "r²SCAN": 2434.0, "LAK": 2580.0, "HSE06": 2558.0}, {"member": "cell 5, site 136, Ga 27 (3 O)", "note": "Its form is shallow in r²SCAN, and may ionise in a larger cell.", "r²SCAN": 3105.0, "LAK": 3311.0, "HSE06": 3366.0}, {"member": "cell 6, site 131, Ga 51 (3 O)", "r²SCAN": 4287.0, "LAK": 4472.0, "HSE06": 4409.0}, {"member": "cell 6, site 136, Ga 57 (3 O)", "note": "Its form is shallow in r²SCAN, and may ionise in a larger cell.", "r²SCAN": 1175.0, "LAK": 1219.0, "HSE06": 1143.0}, {"member": "cell 7, site 161, Ga 16 (3 O)", "note": "Its form lies over another that a wider search found at its site.", "r²SCAN": 1718.0, "LAK": 1770.0, "HSE06": 1792.0}, {"member": "cell 7, site 170, Ga 22 (3 O and 1 H)", "note": "Its form is shallow in r²SCAN, and may ionise in a larger cell.", "r²SCAN": 2742.0, "LAK": 2910.0, "HSE06": 2840.0}, {"member": "cell 7, site 89, Ga 55 (4 O)", "note": "Its form lies over another that a wider search found at its site."}, {"member": "cell 7, site 89, from a later search, Ga 25 (4 O)", "note": "Its form is shallow in r²SCAN, and may ionise in a larger cell. Its form lies over another that a wider search found at its site.", "r²SCAN": 1523.0, "LAK": 1554.0, "HSE06": 1528.0}, {"member": "cell 8, site 73, Ga 43 (3 O)", "r²SCAN": 3015.0, "LAK": 3128.0, "HSE06": 3019.0}]}]}